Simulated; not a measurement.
{"formula": "SrTiF5", "space_group": "C2/c", "property": "band gap", "method": {"name": "HSE06, without phonons or spin–orbit coupling", "program": "dft", "known_error": "In our tests on 44 magnetic insulators of 3d metals, HSE06 missed the measured gap, mostly an edge of absorption, by 0.7 eV on average, and was usually too wide."}, "notes": ["Excitations within a partly filled d shell can absorb light far below this gap.", "Coordinates of k are in the reciprocal axes of the conventional cell.", "The remaining notes are on the crystal's structure and ground state.", "r²SCAN+U can choose the wrong magnetic order, or give one to a crystal that really has none.", "A U can give moments to a compound with one d electron that really has none, as it does the metal SrVO₃, and VO₂, whose ions really pair."], "caution": "The crystal's structure or ground state is in some doubt; see the notes after the results.", "values": {"band_gap_eV": 3.55, "gap_type": "indirect", "valence_top_at": "zone-boundary point k = (0.5, 0.5, −0.5)", "conduction_bottom_at": "zone-boundary point k = (0, 1, 0)", "least_direct_gap_eV": 3.58, "least_direct_gap_at": "zone-boundary point k = (0.5, 0.5, 0)", "sizes_of_the_largest_moments_within_atomic_spheres_μB": {"Ti": 0.7}}, "structure": {"cell": {"a": 6.808, "b": 7.237, "c": 7.594, "beta": 96.72}, "sites": [["Sr", "4e", 0, 0.485, 0.25], ["Ti", "4a", 0, 0, 0], ["F", "4e", 0, 0.1229, 0.25], ["F", "8f", 0.1125, 0.2128, 0.6177], ["F", "8f", 0.2172, 0.4321, 0.0176]], "relaxed_in": "r²SCAN+U (U = 1.4 eV on Ti)", "starting_structure": "a calculated one from the Alexandria database"}, "ground_state": {"method": "r²SCAN+U", "program": "dft", "energy_above_hull_meV_per_atom": 31, "band_gap_eV": 2.28, "magnetic_order": "antiferromagnetic", "kind_of_order_is_decided_in_this_method": false}, "notes_on_the_results": {"notes": ["The remaining notes are on the crystal's structure and ground state.", "Another structure of this formula, one from the Materials Project in space group P2_1/c, lies 26 meV per atom below the crystal.", "The magnetic order is undecided, since the lowest states are too close to rank with confidence.", "The gap depends on the order: in r²SCAN+U and on the same k-points, another state, with a net moment of 1.0 μB per formula unit, has a gap that is 0.13 eV narrower."]}, "run_times": {"this_property": ["HSE06 single point with band energies (14 atoms, 45 k-points, bands at 5 k-points, spin-polarised): 41 s on 16 vCPUs (AMD EPYC)."]}}